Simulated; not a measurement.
{"formula": "BiCuO3", "space_group": "Pnma", "property": "elastic stiffness", "method": {"name": "r²SCAN, from the stresses under strains of about 1% with the atoms relaxed, at 0 K", "program": "dft", "known_error": "In our tests of r²SCAN on semiconductors and insulators without moments, the bulk modulus was typically 6% from the measured one (167 crystals), and the shear modulus 4%, mostly too high (57)."}, "notes": ["The constants are the independent ones, in Voigt's notation, with x along a and y in the plane of a and b.", "The first three moduli are a polycrystal's, as Hill's means of Reuss's and Voigt's bounds, and they give the sound speeds and the Debye temperature. The hydrostatic bulk modulus is a single crystal's, in the limit of zero pressure. The minimum conductivity is Cahill's estimate of what vibrations alone would carry in the same solid fully disordered, at high temperature, and isn't the crystal's.", "An elastically stable crystal can still have unstable vibrations.", "The values leave out spin–orbit coupling.", "The remaining notes are on the crystal's structure and ground state.", "r²SCAN binds monovalent Cu in oxides too weakly against divalent Cu and the metal, by about 0.1 eV for each Cu atom in our test against measurement. So it makes Cu₂O unstable against CuO and Cu, though the real one is stable.", "r²SCAN puts Cu's and Ag's filled d levels too high, so such a compound's gap is typically 0.8 to 1.5 eV too narrow, and can close."], "caution": "Some of these results are doubtful; see the notes after them.", "values": {"bulk_modulus_GPa": 44.4, "shear_modulus_GPa": 34.3, "young_modulus_GPa": 81.9, "poisson_ratio": 0.19, "elastically_stable": true, "elastic_constants_GPa": {"C11": 66.7, "C12": 33.0, "C13": 31.8, "C22": 103, "C23": 30.8, "C33": 53.0, "C44": 57.2, "C55": 33.4, "C66": 65.9}, "density_g_per_cm3": 7.38, "hydrostatic_bulk_modulus_GPa": 42.9, "bulk_modulus_bounds_GPa": [42.9, 46.0], "shear_modulus_bounds_GPa": [28.9, 39.8], "universal_anisotropy_index": 1.9, "bulk_over_shear_modulus": 1.29, "young_moduli_along_x_y_z_GPa": [45.1, 80.4, 35.2], "linear_compressibilities_along_x_y_z_per_TPa": [7.27, 3.69, 12.4], "longitudinal_sound_speed_km_per_s": 3.5, "transverse_sound_speed_km_per_s": 2.16, "mean_sound_speed_km_per_s": 2.38, "debye_temperature_K": 291, "minimum_lattice_thermal_conductivity_W_per_m_K": 0.73}, "structure": {"cell": {"a": 8.892, "b": 6.124, "c": 5.299}, "sites": [["Bi", "4c", 0.1832, 0.25, 0.5123], ["Cu", "4a", 0, 0, 0], ["O", "4c", 0.4266, 0.25, 0.6507], ["O", "8d", 0.1701, 0.4963, 0.8163]], "relaxed_in": "r²SCAN", "starting_structure": "a calculated one from the Alexandria database"}, "ground_state": {"method": "r²SCAN", "program": "dft", "energy_above_hull_meV_per_atom": 28, "magnetic_order": "none"}, "notes_on_the_results": {"notes": ["The crystal is so anisotropic that its polycrystal's shear modulus, and what follows from that, is only a rough guide.", "The remaining notes are on the crystal's structure and ground state.", "The crystal's relaxation moved far from the starting structure."]}, "run_times": {"this_property": ["r²SCAN relaxation in a fixed cell for the elastic constants, 7 runs (20 atoms, 180 k-points): from 15 s (2 steps) to 42 s (5 steps) on 16 vCPUs (AMD EPYC), summing to 4.1 min.", "r²SCAN single point for the elastic constants (20 atoms, 180 k-points): 13 s on 16 vCPUs (AMD EPYC).", "Together these used 69 vCPU-minutes."]}}